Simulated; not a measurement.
{"material": "a (111) superlattice of rock-salt MgO and CaO, with 3 and 1 planes of cations in turn, stress-free", "wanted": "its energy against competing phases", "series": ["a (111) superlattice of rock-salt MgO and another oxide, with 3 and 1 planes of cations in turn, stress-free: that oxide changes", "a (hkl) superlattice of rock-salt MgO and CaO, with 3 and 1 planes of cations in turn, stress-free: the layers' plane changes", "a (111) superlattice of rock-salt MgO and CaO, stress-free: the number of planes of each changes"], "method": "Plane-wave PAW DFT in VASP 6.6.1 (a patched build, r10), at 0 K and without spin, in a neutral periodic cell, Mg₁₂Ca₄O₁₆. It has a cutoff of 600 eV, mostly the GW potentials, a correction for Pulay stress, and 16 k-points, moved a quarter of a step off Γ. The learned potential PET-MAD searched for distortions from 34 shaken starts, and PBEsol relaxed its lowest minimum. Each functional relaxed the atoms and the lattice itself, and went on downhill wherever a vibration at Γ was unstable, alone or with a strain, whose stiffness was taken from the learned potential. So only distortions with this cell's period were tried. Each other phase has its own search and relaxations, in a cell and on a k-mesh of its own. HSE06's energies are for the r²SCAN+rVV10 structures, as PBEsol's on a fine k-mesh plus the hybrid's change from it on a coarse one.", "definitions": "A formula unit is that of the undoped host, MgO, with its share of any added or missing atoms. Energies have no zero-point or thermal part, and no surfaces. A cell's framework is the bonds of the cations on Mg's sites, up to 1.3 times each one's mean length. The cell counts as its phase while it keeps most of the ideal framework's bonds, gains few others, and keeps roughly its shape, so it may be tilted, distorted, or rebuilt around a dopant. Coordinations are Hoppe's effective ones. Other compounds of these elements, which weren't tried, may lie lower.", "known_errors": ["Against measurements, where the first method is judged by marks that were set beforehand.", "Whether (Be,Mg)O films grow as rock salt or as wurtzite, in r²SCAN+rVV10, PBEsol, the LDA and HSE06: it's right in 2, 2, 2 and 2 of 2 (mark 100%). That passes.", "No superlattice has a check against measurements.", "No energy of splitting has a check against measurements.", "In four cases, finer k-meshes moved these energies by up to 1.5 meV per formula unit (6% of that difference), and HSE06's by up to 4 meV (1% of that one).", "The learned potential slightly favours polar forms. Of the first 135 cells that were searched again from another seed, two ended lower, by 1 and 4 meV per formula unit. "], "a_formula_unit_could_split_into": {"rock-salt MgO": 0.75, "rock-salt CaO": 0.25}, "its energy over the compounds into which it could split, in meV per formula unit": {"r²SCAN+rVV10": 149.6, "PBEsol": 125.2, "LDA": 127.2, "HSE06": 152.0, "methods_agree_on_the_sign": "yes"}, "each_phase_in_r²SCAN+rVV10": {"rock-salt": {"space_group": "R-3m", "a_b_c_A": [4.342, 4.342, 4.342], "volume_per_formula_unit_A3": 20.47, "mean_bond_A_and_coordination": {"Mg": [2.133, 6.0], "Ca": [2.295, 6.0]}, "framework's_bonds": {"ideal": 96, "lost": 0, "new": 0}, "largest_shift_from_an_ideal_site_A": 0.2, "HSE06_gap_eV": 6.1}, "rock-salt MgO": {"space_group": "Fm-3m", "a_b_c_A": [4.187, 4.187, 4.187], "volume_per_formula_unit_A3": 18.35, "mean_bond_A_and_coordination": {"Mg": [2.093, 6.0]}, "framework's_bonds": {"ideal": 48, "lost": 0, "new": 0}, "largest_shift_from_an_ideal_site_A": 0.0, "HSE06_gap_eV": 6.66}, "rock-salt CaO": {"space_group": "Fm-3m", "a_b_c_A": [4.777, 4.777, 4.777], "volume_per_formula_unit_A3": 27.25, "mean_bond_A_and_coordination": {"Ca": [2.388, 6.0]}, "framework's_bonds": {"ideal": 48, "lost": 0, "new": 0}, "largest_shift_from_an_ideal_site_A": 0.0, "HSE06_gap_eV": 5.34}}, "run_times": ["a search with the learned potential PET-MAD, 3 runs (16 to 32 atoms): 26 to 56 s each on 16 vCPUs (AMD EPYC, Intel Xeon).", "PBEsol relaxation in VASP, 2 runs (32 atoms): 117 to 187 s each on 32 vCPUs (AMD EPYC, Intel Xeon).", "PBEsol forces on displaced atoms in VASP (32 atoms): 660 s on 32 vCPUs (AMD EPYC).", "r²SCAN+rVV10 relaxation in VASP (32 atoms): 826 s on 32 vCPUs (AMD EPYC).", "PBEsol permittivity and Born charges by perturbation theory in VASP, 2 runs (32 atoms): 423 to 480 s each on 32 vCPUs (AMD EPYC).", "r²SCAN+rVV10 forces on displaced atoms in VASP, 2 runs (32 atoms): 526 to 710 s each on 32 vCPUs (AMD EPYC, Intel Xeon).", "r²SCAN+rVV10 relaxation under constant forces in VASP (32 atoms): 618 s on 32 vCPUs (AMD EPYC).", "r²SCAN+rVV10 levels on a fine mesh in VASP (32 atoms): 182 s on 32 vCPUs (AMD EPYC).", "PBEsol relaxation under constant forces in VASP (32 atoms): 127 s on 32 vCPUs (AMD EPYC).", "PBEsol levels on a fine mesh in VASP, 2 runs (32 atoms): 95 to 96 s each on 32 vCPUs (AMD EPYC, Intel Xeon).", "LDA relaxation in VASP (32 atoms): 229 s on 32 vCPUs (AMD EPYC).", "LDA forces on displaced atoms in VASP (32 atoms): 298 s on 32 vCPUs (AMD EPYC).", "LDA permittivity and Born charges by perturbation theory in VASP (32 atoms): 325 s on 32 vCPUs (AMD EPYC).", "LDA relaxation under constant forces in VASP (32 atoms): 90 s on 32 vCPUs (Intel Xeon).", "LDA levels on a fine mesh in VASP (32 atoms): 86 s on 32 vCPUs (AMD EPYC).", "HSE06 single point in VASP, 3 runs (16 to 32 atoms): 140 to 322 s each on 32 vCPUs (AMD EPYC, Intel Xeon).", "dielectric-dependent hybrid single point in VASP (32 atoms): 343 s on 32 vCPUs (Intel Xeon).", "PBEsol relaxation in VASP, 4 runs (16 atoms): 27 to 160 s each on 16 vCPUs (AMD EPYC, Intel Xeon).", "PBEsol forces on displaced atoms in VASP, 2 runs (16 atoms): 86 to 248 s each on 16 vCPUs (AMD EPYC).", "r²SCAN+rVV10 relaxation in VASP, 2 runs (16 atoms): 439 to 951 s each on 16 vCPUs (AMD EPYC).", "PBEsol permittivity and Born charges by perturbation theory in VASP, 2 runs (16 atoms): 111 to 528 s each on 16 vCPUs (AMD EPYC, Intel Xeon).", "r²SCAN+rVV10 forces on displaced atoms in VASP, 2 runs (16 atoms): 383 to 694 s each on 16 vCPUs (AMD EPYC).", "LDA relaxation in VASP, 2 runs (16 atoms): 36 to 184 s each on 16 vCPUs (AMD EPYC, Intel Xeon).", "LDA forces on displaced atoms in VASP, 2 runs (16 atoms): 42 to 131 s each on 16 vCPUs (AMD EPYC).", "PBEsol levels on a fine mesh in VASP, 2 runs (16 atoms): 38 to 185 s each on 16 vCPUs (AMD EPYC, Intel Xeon)."]}